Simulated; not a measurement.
{"formula": "Pd3Al2", "space_group": "I4/mmm", "property": "Bader charges", "method": {"name": "r²SCAN, with Bader's analysis of the density", "program": "our DFT code", "known_error": "In our tests on over 100 crystals, our DFT code's and VASP's mean charges of an element differed by 0.01 e in the median, and by about 0.3 e at most, in perchlorates, where our DFT code's match a calculation with all the electrons."}, "notes": ["Sites are numbered by element in the order of the structure's list, and are given only where an element's atoms differ by 0.05 e or more.", "A Bader charge is not an oxidation state: in a salt it's usually smaller, and in an alloy it also counts how the atoms share the space.", "Our own script averages the atoms' charges, and gives any maximum of the density on a bond between two like atoms of a non-metal or metalloid to those atoms.", "Electrons between the atoms, as in an electride, count as an atom's unless the density has a maximum there."], "values": {"mean_charges_e": {"Pd": -1.29, "Al": 1.93}, "charges_of_unlike_sites_e": {"Pd1": -1.55, "Pd2": -1.16}, "mean_basin_volumes_Å3": {"Pd": 19.8, "Al": 6.0}}, "structure": {"cell": {"a": 3.049, "c": 15.38}, "sites": [["Pd", "2a", 0, 0, 0], ["Pd", "4e", 0, 0, 0.1886], ["Al", "4e", 0, 0, 0.3977]], "relaxed_in": "r²SCAN", "starting_structure": "a calculated one from the Alexandria database"}, "ground_state": {"method": "r²SCAN", "program": "our DFT code", "energy_above_hull_meV_per_atom": 18, "magnetic_order": "none"}, "run_times": {"this_property": ["Our DFT code, r²SCAN single point with Bader charges (5 atoms, 1,600 k-points): 12 s on 4 vCPUs (AMD EPYC)."]}}